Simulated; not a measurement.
{"formula": "TiNbCrIr", "space_group": "F-43m", "property": "plasma frequency and Fermi velocity", "method": {"name": "r²SCAN", "program": "The DFT code and BoltzTraP2 26.3.1", "known_error": "In our tests on 28 metals, its plasma frequencies missed the measured ones by 13% in the median and were mostly too high, most of all in the magnets Fe and FeSn, at 1.7 and 2.6 times the measured."}, "notes": ["BoltzTraP2 interpolated the bands from 1903 irreducible k-points. The sums over the Fermi surface are at 300 K, without spin–orbit coupling. The plasma frequency is Drude's, unscreened. All electrons are taken to have one mean free path λ, which isn't calculated. Correlations that make electrons heavier are left out.", "The remaining notes are on the crystal's structure and ground state.", "r²SCAN puts the magnetic metals Cr, Fe and Co too low in energy beside many of their compounds, so one that has been made can seem unstable, most of all where that element is among its competing phases."], "values": {"plasma_frequency_eV": 3.37, "rms_fermi_velocity_1e5_m_per_s": 4.82, "resistivity_times_mean_free_path_1e-16_ohm_m2": 22.6}, "structure": {"cell": {"a": 6.192}, "sites": [["Ti", "4a", 0, 0, 0], ["Nb", "4b", 0.5, 0.5, 0.5], ["Cr", "4c", 0.25, 0.25, 0.25], ["Ir", "4d", 0.75, 0.75, 0.75]], "relaxed_in": "r²SCAN", "starting_structure": "a calculated one from the Alexandria database"}, "ground_state": {"method": "r²SCAN", "program": "dft", "energy_above_hull_meV_per_atom": 104, "magnetic_order": "none"}, "notes_on_the_results": {"notes": ["On their own k-mesh, these sums have 0.28 states per eV and atom at the Fermi level."]}, "run_times": {"this_property": ["r²SCAN single point with band energies, 8 runs (4 atoms, 9×9×9 k-mesh): from 8 s (bands at 56 k-points) to 17 s (bands at 752 k-points) on 4 vCPUs (AMD EPYC), summing to 1.7 min.", "r²SCAN single point with band energies (4 atoms, 9×9×9 k-mesh, bands at 1,903 k-points): 13 s on 16 vCPUs (AMD EPYC).", "BoltzTraP2, band interpolation and Boltzmann transport, 5 runs (4 atoms, 4 bands): from 8 s (56 irreducible k-points) to 53 s (1,903 irreducible k-points) on 4 vCPUs (AMD EPYC), summing to 89 s.", "Together these used 16 vCPU-minutes."]}}